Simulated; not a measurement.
{"formula": "La4Sn2N", "space_group": "P2_1/m", "property": "plasma frequency and Fermi velocity", "method": {"name": "r²SCAN", "program": "The DFT code and BoltzTraP2 26.3.1", "known_error": "In our tests on 28 metals, its plasma frequencies missed the measured ones by 13% in the median and were mostly too high, most of all in the magnets Fe and FeSn, at 1.7 and 2.6 times the measured."}, "notes": ["BoltzTraP2 interpolated the bands from 360 irreducible k-points. The sums over the Fermi surface are at 300 K, without spin–orbit coupling. The plasma frequency is Drude's, unscreened. All electrons are taken to have one mean free path λ, which isn't calculated. Correlations that make electrons heavier are left out.", "These are the figures of the magnetic order that is given, and can change much with that order."], "caution": "Some of these results are doubtful; see the notes after them.", "values": {"plasma_frequency_eV": 0.91, "rms_fermi_velocity_1e5_m_per_s": 2.3, "resistivity_times_mean_free_path_1e-16_ohm_m2": 144, "lowest_plasma_frequency_eV": 0.67, "highest_plasma_frequency_eV": 1.08, "resistivity_times_mean_free_path_along_best_axis_1e-16_ohm_m2": 117, "resistivity_times_mean_free_path_along_worst_axis_1e-16_ohm_m2": 241, "spin_polarisation_of_current_percent": -4}, "structure": {"cell": {"a": 6.916, "b": 7.048, "c": 9.72, "beta": 110.83}, "sites": [["La", "2e", 0.1806, 0.25, 0.0491], ["La", "2e", 0.7244, 0.25, 0.6533], ["La", "4f", 0.2363, 0.5034, 0.7211], ["Sn", "2e", 0.2321, 0.25, 0.4104], ["Sn", "2e", 0.6591, 0.25, 0.9636], ["N", "2e", 0.0828, 0.25, 0.7907]], "relaxed_in": "r²SCAN", "starting_structure": "a calculated one from the Alexandria database"}, "ground_state": {"method": "r²SCAN", "program": "dft", "energy_above_hull_meV_per_atom": 34, "magnetic_order": "ferromagnetic", "kind_of_order_is_decided_in_this_method": false}, "notes_on_the_results": {"notes": ["The plasma frequency is 1.08 eV normal to the ab plane, 0.95 along b and 0.67 along a, with a root mean square of 0.91.", "The resistivity times λ is 117 × 10⁻¹⁶ Ω m² along b, 122 normal to the ab plane and 241 along a, with a harmonic mean of 144.", "The mean plasma frequency is 0.63 eV for the majority spin and 0.66 eV for the minority spin, which add in squares. In these sums the two spins have 0.11 and 0.08 states per eV and atom, with root-mean-square velocities of 2.10 and 2.55 × 10⁵ m/s. With one relaxation time, the current's spin polarisation is 4%, in favour of the minority spin.", "In this method it has few carriers, whose number rests on a slight overlap of the bands, so these figures are only rough.", "The remaining notes are on the crystal's structure and ground state.", "The magnetic order is undecided, since a rougher run with opposed spins, which are slight within the atomic spheres, ended near or below parallel spins and wasn't followed up. DFT often gives a metal weak moments that the real one lacks, so this one's may not be real."]}, "run_times": {"this_property": ["r²SCAN single point with band energies, 5 runs (14 atoms, 192 k-points, spin-polarised): from 67 s (bands at 56 k-points) to 4.8 min (bands at 360 k-points) on 16 vCPUs (Intel Xeon), summing to 14 min.", "BoltzTraP2, band interpolation and Boltzmann transport, 3 runs (14 atoms): from 3 s (12 bands, 56 irreducible k-points) to 4 s (13 bands, 140 irreducible k-points) on 4 vCPUs (Intel Xeon), summing to 10 s.", "Together these used 3.7 vCPU-hours."]}}